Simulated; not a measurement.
{"formula": "K5AuP2", "space_group": "P6_3/mmc", "property": "point defect", "of": {"defect": "interstitial Au"}, "method": {"name": "r²SCAN+rVV10 supercell at one k-point, searched from several starting structures in PBEsol, corrected for its size, and set against HSE06's band edges", "program": "VASP 6.6.1, with our DFT code for the band edges and the permittivity, and pydefect 0.10.1 for the correction"}, "notes": ["Charges from +3 to −3 were calculated, in a supercell of 48 atoms whose images lie 9.7 Å apart. There, at one mean-value k-point, away from Γ, VASP relaxed 13 defect structures with PBEsol, and then, with r²SCAN+rVV10, the best at each charge that the defect held. A relaxation stops, often at its first step in the second functional, once it is predicted to gain under 4 meV more in the first or 8 meV in the second, and that gain is counted. One that runs out of steps may have up to 50 meV left. The size correction (after Kumagai and Oba) uses a static permittivity of 7.5 to 19.8 by axis.", "Only its likeliest places were calculated, so a lower one may have been missed. Only the nearest neighbours are listed, so longer bonds may be left out."], "caution": "Some of these results are doubtful; see the notes after them.", "structure": {"cell": {"a": 5.597, "c": 18.645}, "sites": [["K", "2c", "1/3", "2/3", 0.25], ["K", "4e", 0, 0, 0.1466], ["K", "4f", "1/3", "2/3", 0.049], ["Au", "2d", "1/3", "2/3", 0.75], ["P", "4f", "1/3", "2/3", 0.6221]], "relaxed_in": "r²SCAN+rVV10", "starting_structure": "a measured one from the Crystallography Open Database"}, "values": {"stable_charges": null, "transition_levels": null, "formation_energy_with_fermi_level_at_valence_band_top_eV": null, "formation_energy_with_fermi_level_in_mid_gap_eV": null}, "ground_state": {"method": "r²SCAN+rVV10", "program": "our DFT code", "energy_above_hull_meV_per_atom": 0, "magnetic_order": "none"}, "notes_on_the_results": {"notes": ["The band edges are HSE06's, by our DFT code, 1.2 eV apart. Aligned by the mean electrostatic potential, HSE06's valence-band top lies 0.28 eV below r²SCAN+rVV10's, and its conduction-band bottom 0.13 eV above r²SCAN+rVV10's, whose gap is 0.83 eV with the supercell's settings. These values leave out spin–orbit coupling, which hardly changes the ground state's gap. Unless it is said below, a deep level stays put while those edges move, so its depth changes by that edge's shift.", "The defect's levels aren't settled, since at a charge of 0 and −3 the whole cell rearranged. Started from the same rearrangement, the perfect supercell gains nothing that matters in PBEsol, so the rearrangement is the defect's own, and reaches too far for this cell.", "The study goes on without counting those runs of the defect, so none of the numbers below is settled. That leaves no calculated state at a charge of 0 and −3, though one there may be stable. It may lie far lower, so any formation energy below may be far too high, and any charge beyond those that were calculated is a guess. As the Fermi level rises through the gap, the defect's charge goes from +1 to −1. (+1/−1) isn't settled: at a charge of 0, the search for a trapped hole found only one that has at most a quarter of its orbital on any one atom, and whose depth this method can't give. Such a carrier can still be a small polaron that one atom shares with its neighbours. By r²SCAN or r²SCAN+rVV10, with the self-interaction taken out, most that we examined had over two thirds of their orbital on seven atoms. Whatever that state's energy, the charges +1 and −1 cross 0.64 eV above the valence-band top and 0.59 eV below the conduction-band bottom, so the acceptor level is at least that deep. The charge of +1 may not be stable at all, since the state at a charge of 0 may lie lower.", "At a charge of +1, it has 2 P at 2.43 to 2.47 Å and 1 K at 2.95 Å, and one K atom has moved 1.5 Å away from it. At a charge of −1, it has 8 K at 3.04 to 3.24 Å.", "Formation energy, not settled: 1.28 eV with the Fermi level in mid-gap (0.66 eV at the valence-band top and 0.72 eV at the conduction-band bottom), under the conditions of growth that favour the defect most, with a chemical potential, counted from the element at 0 K, of −0.71 eV for Au, in equilibrium with elemental K and solid K₂AuP from the Materials Project. Under the conditions that favour it least, it costs 0.44 eV more.", "At a charge of −3 at least one starting structure didn't settle, or rearranged the whole cell, and is left out. Where Au has a partly filled d or f shell, its levels are less sure, since r²SCAN misplaces such a shell.", "These further numbers aren't settled. States at a charge of 0 and −3 aren't counted, since the whole cell rearranged. If they are counted, then by r²SCAN+rVV10's own states, at +1, 0, −1, −2 and −3, the metastable (0/−1) lies 0.23 eV above the valence-band top, the uncounted state at a charge of 0 misses being stable by 0.41 eV and the uncounted state at a charge of −3 misses being stable by 3.41 eV. A carrier in a wide orbital is counted from its band edge there, and moves with it from r²SCAN to HSE06. The energy of an electron in a wide orbital depends on the cell. At its one k-point, the perfect crystal's lowest empty level lies 0.73 eV above the conduction-band bottom. At a charge of 0 the search for a trapped hole found one that is bound by 0.42 eV, but only 18% of it lies on its leading atom. The distortion that traps the hole costs 0.15 eV, so that its light would peak at 0.66 eV.", "The remaining notes are on the crystal's structure and ground state.", "At its size, the gap in r²SCAN+rVV10 is typically 20 to 40% too narrow, by our tests, and can be under half the real one."], "on_the_method": {"known_error": "This sort of defect wasn't checked systematically, but donors' levels deeper than 0.1 eV were 0.4 eV from measured ones on average, and anion vacancies' 0.6 eV; formation energies were 0.5 eV off for Schottky and Frenkel pairs, nearly all in halides, and a like calculation of neutral oxygen vacancies was 0.8 eV off."}}, "run_times": {"this_property": ["Our DFT code, r²SCAN single point, 2 runs (16 atoms): 14 s (32 k-points) and 22 s (98 k-points) on 4 vCPUs (AMD EPYC).", "Our DFT code, r²SCAN single point with band energies (16 atoms, 72 k-points, bands at 47 k-points): 10 s on 16 vCPUs (AMD EPYC).", "Our DFT code, r²SCAN single point with band energies (16 atoms, 72 k-points, bands at 8 k-points): 22 s on 4 vCPUs (AMD EPYC).", "Our DFT code, HSE06 single point with band energies (16 atoms, 50 k-points, bands at 1 k-point): 73 s on 32 vCPUs (AMD EPYC).", "Our DFT code, r²SCAN single point with band energies (16 atoms, 54 k-points, bands at 4 k-points): 12 s on 4 vCPUs (AMD EPYC).", "Our DFT code, r²SCAN DFPT Γ-point phonons, permittivity and Born charges with their ground state (16 atoms, 72 k-points, further k-points of its own for the field's response): 91 s on 16 vCPUs (AMD EPYC).", "Our DFT code, r²SCAN DFPT Γ-point phonons with their ground state (16 atoms, 243 k-points): 1.7 min on 16 vCPUs (AMD EPYC).", "pydefect, finite-size charge corrections, 19 runs: 2 to 3 s each on 4 vCPUs (AMD EPYC), summing to 47 s.", "Its runs, timed or not, include those on the perfect crystal, and any on an element, but not those behind its hull of competing phases."]}}